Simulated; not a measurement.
{"formula": "BiCrTeO6", "space_group": "P-31c", "property": "relaxed structure and formation energy", "method": {"name": "r²SCAN+U (U = 1 eV on Cr)", "program": "dft", "known_error": "On oxides and halides with a U in our tests, it missed measured formation enthalpies by 0.03 eV per atom and volumes by 1% on average. Its competing phases and elements may have used any of our builds. Put on one zero, their energies agreed within 0.13 meV per atom in nine of ten, but about one magnetic run in fifty ended in another state."}, "notes": ["A learned potential took the relaxation's first steps, and DFT finished it. No distortion of lower symmetry was looked for, except any that an order of spins or orbitals brings, so the crystal may be unstable against one.", "The values with spin–orbit coupling rest on a further run, with no atom moved and the spins started along c. All the others leave it out. In our tests on four compounds of Pb, formation energies lay 0.12 eV per atom below measured enthalpies on average without the coupling, and 0.03 below with it.", "The hull is built from a list of measured and predicted phases of these elements, in the same method. Most of those were relaxed by a learned potential and then loosely by DFT, which in a few left the potential's cell as it was.", "The energies of the metals with a U, and of O₂, F₂ and Cl₂, each have a shift that is fitted to measured formation enthalpies.", "Our list of phases has no other structure of this formula, so none was compared.", "The relaxed crystal is itself among the listed phases, one from the Materials Project.", "Its gap is called direct or indirect in the zone of the magnetic cell, which is twice as large as the crystal's primitive cell and folds its bands.", "In our tests on oxides, the gap in r²SCAN with a U missed measured ones by 0.5 eV on average, and was about as often too wide as too narrow.", "With spin–orbit coupling a gap in r²SCAN+U is usually too narrow, so it needn't be nearer the real one than the gap without.", "r²SCAN+U can choose the wrong magnetic order, or give one to a crystal that really has none."], "caution": "Some of these results are doubtful; see the notes after them.", "values": {"formation_energy_eV_per_atom": -1.651, "energy_above_hull_meV_per_atom": 0, "band_gap_eV": 2.59, "gap_is_direct": false, "least_direct_gap_eV": 2.63, "density_g_per_cm3": 6.95, "volume_Å3_per_atom": 12.87, "magnetic_order": "antiferromagnetic", "kind_of_order_is_decided_in_this_method": true, "net_moment_μB_per_formula_unit": 0.0, "formation_energy_with_spin_orbit_eV_per_atom": -1.581, "band_gap_with_spin_orbit_eV": 2.33, "dimensions_of_bonding": 3, "is_polar": false, "nearest_neighbours_Å": {"Te–O": 1.93, "Cr–O": 1.99, "Bi–O": 2.38}, "neighbours": {"Bi": "6 O at 2.38 Å [BiO₆ octahedron]", "Cr": "6 O at 1.99 Å [CrO₆ octahedron, angles 79 to 94°]", "Te": "6 O at 1.93 Å [TeO₆ octahedron, angles 82 to 94°]", "O": "1 Te at 1.93 Å, 1 Cr at 1.99 Å (Te–O–Cr 99°) and 1 Bi at 2.38 Å"}, "shortest_distances_of_other_pairs_Å": {"Bi–Cr": 3.89}, "lowest_mixture_of_other_formulas": [{"formula": "Cr2TeO6", "space_group": "P4_2/mnm", "share_of_atoms": 0.5, "formation_energy_eV_per_atom": -1.906}, {"formula": "Bi2TeO6", "space_group": "P2_1/c", "share_of_atoms": 0.5, "formation_energy_eV_per_atom": -1.362, "structure_is_from": "our own calculations"}], "energy_above_that_mixture_meV_per_atom": -17}, "structure": {"cell": {"a": 5.179, "c": 9.972}, "sites": [["Bi", "2b", 0, 0, 0], ["Cr", "2c", "1/3", "2/3", 0.25], ["Te", "2d", "2/3", "1/3", 0.25], ["O", "12i", 0.008, 0.3732, 0.6426]], "relaxed_in": "r²SCAN+U (U = 1 eV on Cr)", "before_relaxation": {"source": "a calculated one from the Materials Project", "space_group": "P-31c", "cell": {"a": 5.251, "c": 10.042}, "sites": [["Bi", "2b", 0, 0, 0], ["Cr", "2c", "1/3", "2/3", 0.25], ["Te", "2d", "2/3", "1/3", 0.25], ["O", "12i", 0.0088, 0.373, 0.6417]]}}, "notes_on_the_results": {"notes": ["Through its 6 O, Bi shares corners with 6 Cr and 6 Te. Through its 6 O, Cr shares edges with 3 Te, and corners with 6 Bi. Through its 6 O, Te shares edges with 3 Cr, and corners with 6 Bi.", "The formation energy is relative to rhombohedral Bi, Cr's fitted energy, trigonal Te and O₂'s fitted energy.", "Occupations of the d shells' natural orbitals, out of 1 for each spin, with U = 1 eV on Cr: Cr, majority 0.98 × 2, 0.97, 0.30 × 2 and minority 0.24 × 2, 0.09 × 2, 0.08.", "Its band edges weren't searched for again with spin–orbit coupling, so its gap with that may be too wide."]}, "run_times": {"relaxation_and_ground_state": ["r²SCAN+U single point, 5 runs (18 atoms, spin-polarised): from 12 s (48 k-points) to 24 s (100 k-points, light settings) on 4 vCPUs (AMD EPYC), summing to 93 s.", "r²SCAN+U single point, 7 runs (spin-polarised): from 10 s (36 atoms, 24 k-points, light settings) to 50 s (36 atoms, 128 k-points) on 16 vCPUs (AMD EPYC), summing to 2.1 min.", "r²SCAN+U relaxation (18 atoms, 48 k-points, spin-polarised, 5 steps): 10 s on 16 vCPUs (AMD EPYC).", "r²SCAN+U single point (18 atoms, 48 k-points, light settings): 14 s on 4 vCPUs (AMD EPYC).", "r²SCAN+U single point with band energies, 5 runs (36 atoms, spin-polarised): from 19 s (16 k-points, bands at 16 k-points) to 66 s (128 k-points, bands at 75 k-points) on 16 vCPUs (AMD EPYC), summing to 3.4 min.", "r²SCAN+U+SOC single point with band energies (36 atoms, 16 k-points, bands at 16 k-points): 5.3 min on 16 vCPUs (AMD EPYC).", "Together these used 3.1 vCPU-hours."]}}